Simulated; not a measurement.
{"formula": "BaZn4", "space_group": "I4/mmm", "property": "relaxed structure and formation energy", "method": {"name": "r²SCAN", "program": "dft", "known_error": "On alloys and other crystals with few anions or none in our tests, it missed measured formation enthalpies by 0.05 eV per atom and volumes by 1.5% on average. Its competing phases and elements may have used any of our builds. Put on one zero, their energies agreed within 0.13 meV per atom in nine of ten, but about one magnetic run in fifty ended in another state."}, "notes": ["A learned potential took the relaxation's first steps, and DFT finished it. No distortion of lower symmetry was looked for, except any that an order of spins or orbitals brings, so the crystal may be unstable against one.", "The hull is built from a list of measured and predicted phases of these elements, in the same method. Most of those were relaxed by a learned potential and then loosely by DFT, which in a few left the potential's cell as it was.", "The states at the Fermi level are averaged over about 0.1 eV.", "A label such as Zn1 counts that element's sites, in the structure's order.", "The formation energy is relative to bcc Ba and hcp Zn.", "Our list of phases has no other structure of this formula, so none was compared."], "caution": "Some of these results are doubtful; see the notes after them.", "structure": {"cell": {"a": 4.485, "c": 10.945}, "sites": [["Ba", "2a", 0, 0, 0], ["Zn", "4d", 0, 0.5, 0.25], ["Zn", "4e", 0, 0, 0.3666]], "relaxed_in": "r²SCAN", "before_relaxation": {"source": "a calculated one from the Open Quantum Materials Database", "space_group": "I4/mmm", "cell": {"a": 4.524, "c": 11.065}, "sites": [["Ba", "2a", 0, 0, 0], ["Zn", "4d", 0, 0.5, 0.25], ["Zn", "4e", 0, 0, 0.374]]}}, "values": {"formation_energy_eV_per_atom": -0.194, "energy_above_hull_meV_per_atom": 60, "cohesive_energy_eV_per_atom": 1.78, "band_gap_eV": 0.0, "states_at_fermi_level_per_eV_per_atom": 0.59, "unenhanced_sommerfeld_coefficient_mJ_per_K2_per_mol_of_atoms": 1.38, "density_g_per_cm3": 6.02, "volume_Å3_per_atom": 22.01, "magnetic_order": "none", "dimensions_of_bonding": 3, "is_polar": false, "nearest_neighbours_Å": {"Zn–Zn": 2.58, "Ba–Zn": 3.49}, "neighbours": {"Ba": "16 Zn (8 at 3.49 and 8 at 3.54 Å)", "Zn1": "8 Zn (4 at 2.58 and 4 at 3.17 Å) and 4 Ba at 3.54 Å", "Zn2": "5 Zn (4 at 2.58 and 1 at 2.92 Å) and 4 Ba at 3.49 Å"}, "lowest_mixture_of_other_formulas": [{"formula": "BaZn5", "space_group": "Cmcm", "share_of_atoms": 0.857, "formation_energy_eV_per_atom": -0.26, "structure_is_from": "the Materials Project"}, {"formula": "Ba2Zn3", "space_group": "Immm", "share_of_atoms": 0.143, "formation_energy_eV_per_atom": -0.215, "structure_is_from": "Alexandria"}], "energy_above_that_mixture_meV_per_atom": 60}, "notes_on_the_results": {"notes": ["In a separate calculation of its elastic constants at 0 K, a strain lowered the structure's energy, so it came out mechanically unstable. These values are for it undistorted.", "No lower state came from starting with parallel spins."]}, "run_times": {"relaxation_and_ground_state": ["The learned potential PET-MAD, first guess at the structure, which DFT may not use (5 atoms): 15 s on 4 vCPUs (AMD EPYC).", "r²SCAN single point, 5 runs (5 atoms): from 6 s (288 k-points, light settings) to 12 s (864 k-points) on 4 vCPUs (AMD EPYC), summing to 47 s.", "r²SCAN relaxation, 2 runs (5 atoms, 400 k-points): 9 s (2 steps) and 18 s (9 steps) on 4 vCPUs (AMD EPYC).", "r²SCAN relaxation (5 atoms, 864 k-points, 6 steps): 12 s on 16 vCPUs (AMD EPYC).", "r²SCAN single point with band energies (5 atoms, 400 k-points, bands at 184 k-points): 20 s on 4 vCPUs (AMD EPYC).", "Together these used 10 vCPU-minutes."]}}